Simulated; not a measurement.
{"material": "amorphous Hf₀.₅Zr₀.₅O₁.₄₅N₀.₃₆ on Si", "family": "amorphous insulators on silicon, germanium and other cubic channels", "design": {"channel": "Si", "host": "Zr", "guest": "Hf", "share": 0.5, "nitrogen": 0.2}, "what": "one cell of amorphous Hf₀.₅Zr₀.₅O₁.₄₅N₀.₃₆", "formula": "Hf18Zr18N14O51", "method": "Quenched from the melt with the learned potential PET-MAD, which also gave the vibrations, and relaxed with its cell in r²SCAN (our DFT code). The gap with vibrations is from one snapshot, so its difference from the gap at rest is noisy. A gap is at Γ. It passes over one filled level for every 20 anions, and up to as many empty ones that are spread over fewer than ten atoms. The optical permittivity is from r²SCAN in VASP.", "check_against_measurements": {"summary": "This method failed its check, against internal photoemission from one group on 12 channels and photoemission from seven groups on silicon. Between channels, a change in the insulator's conduction edge over the channel's valence edge was 0.68 eV off (root mean square), where 0.5 was allowed and predicting no change gives 0.70. A change of insulator was 0.69 eV off for electrons, against 0.64, and 0.87 for holes, against 0.92. Without silica, both were about twice as far off as predicting no change. Against internal photoemission, the conduction edges of insulators other than silica lay 0.5 eV too low on silicon, on average, and 0.5 eV too high on germanium. Barriers for holes were 0.7 eV too high on average, and Al₂O₃'s and HfO₂'s on silicon 0.9 to 2.3 eV too high. Nine of the alloy channels weren't compared, SiGe among them. The channel's gap, which the barrier for electrons subtracts, is unchecked, as are the density, the permittivity and the bonds.", "properties": {}}, "caveats": ["By our own rule, a cell is partly crystallised if its cations' strongest Bragg peak is over half a perfect crystal's. Glassy ones have 0.15 to 0.4 of it, and some lie between.", "The hybrid's gaps of these glasses can miss those of real films by about 2 eV either way. Silica's is 9.9 eV against a measured 8.9 (Afanas'ev and Stesmans, 2000)."], "quench_ps": 13.8, "partly_crystallised": false, "density_g_cm3": 7.499, "optical_permittivity_zz": 5.153, "gap_ev": {"r2scan": 3.322, "hse06": 4.206, "dielectric_dependent_pbe0": 4.495, "dielectric_dependent_pbe0_with_vibrations": 4.309}, "cations": {"Hf": {"anions_around": 6.222, "median_bond_angstrom": 2.124}, "Zr": {"anions_around": 6.167, "median_bond_angstrom": 2.152}}, "largest_force_left_ev_angstrom": 0.244, "structure_from_learned_potential": {"lattice_angstrom": [[11.014, 0.0, 0.0], [0.0, 11.014, 0.0], [0.0, 0.0, 11.014]], "sites_fractional": [["O", 0.9944, 0.0036, 0.7919], ["Hf", 0.8044, 0.2474, 0.3454], ["Hf", 0.7153, 0.179, 0.6915], ["Hf", 0.8583, 0.6358, 0.9361], ["O", 0.4711, 0.9688, 0.069], ["O", 0.3378, 0.3174, 0.2861], ["O", 0.7684, 0.3542, 0.4953], ["Hf", 0.0999, 0.8332, 0.012], ["Hf", 0.1177, 0.7245, 0.7404], ["Zr", 0.3713, 0.6548, 0.8991], ["O", 0.0843, 0.5467, 0.7759], ["N", 0.6469, 0.5557, 0.5981], ["Hf", 0.1912, 0.712, 0.2561], ["Zr", 0.0198, 0.0936, 0.1509], ["O", 0.4918, 0.3369, 0.9582], ["O", 0.9768, 0.2322, 0.3894], ["O", 0.4861, 0.768, 0.5772], ["O", 0.2916, 0.1138, 0.8197], ["Zr", 0.6927, 0.5226, 0.4147], ["N", 0.497, 0.7141, 0.0367], ["Zr", 0.3318, 0.9343, 0.767], ["Hf", 0.6092, 0.7155, 0.6894], ["O", 0.1751, 0.3125, 0.5084], ["O", 0.297, 0.6422, 0.7268], ["N", 0.521, 0.3592, 0.454], ["Zr", 0.1915, 0.9886, 0.4794], ["O", 0.525, 0.5766, 0.8086], ["Zr", 0.6381, 0.4371, 0.8976], ["O", 0.6011, 0.321, 0.7288], ["Hf", 0.5848, 0.8569, 0.969], ["N", 0.6581, 0.8889, 0.3191], ["O", 0.0159, 0.6399, 0.2953], ["Zr", 0.5926, 0.6086, 0.1547], ["O", 0.8075, 0.5092, 0.8075], ["O", 0.5454, 0.5969, 0.3428], ["N", 0.2372, 0.8194, 0.8782], ["N", 0.8628, 0.2896, 0.7136], ["Hf", 0.303, 0.0341, 0.1456], ["O", 0.7274, 0.8529, 0.6258], ["O", 0.1315, 0.6424, 0.5578], ["N", 0.9596, 0.1774, 0.9802], ["O", 0.2403, 0.8616, 0.1606], ["Zr", 0.8637, 0.8827, 0.7671], ["O", 0.3371, 0.6978, 0.3591], ["O", 0.5911, 0.0865, 0.5767], ["O", 0.8533, 0.5953, 0.4883], ["Hf", 0.724, 0.9645, 0.4776], ["O", 0.8788, 0.8721, 0.4011], ["O", 0.8277, 0.108, 0.5491], ["Hf", 0.8984, 0.5351, 0.1881], ["O", 0.7549, 0.6479, 0.2655], ["N", 0.3405, 0.5174, 0.5269], ["Zr", 0.995, 0.2341, 0.5824], ["N", 0.242, 0.8694, 0.6238], ["O", 0.0875, 0.2742, 0.7557], ["O", 0.3323, 0.3763, 0.7247], ["O", 0.97, 0.7982, 0.6394], ["N", 0.712, 0.5429, 0.0319], ["O", 0.628, 0.1914, 0.1144], ["Hf", 0.9484, 0.3467, 0.8839], ["N", 0.9797, 0.7727, 0.876], ["O", 0.0541, 0.3899, 0.2114], ["O", 0.8892, 0.7079, 0.1007], ["O", 0.8461, 0.1362, 0.1959], ["O", 0.7247, 0.767, 0.8524], ["Zr", 0.3911, 0.4943, 0.3475], ["Zr", 0.1586, 0.2891, 0.3305], ["Zr", 0.7752, 0.1323, 0.0048], ["Zr", 0.8169, 0.8337, 0.2229], ["N", 0.1699, 0.1079, 0.2671], ["Hf", 0.8341, 0.4618, 0.6318], ["Zr", 0.6021, 0.0185, 0.204], ["O", 0.1526, 0.3218, 0.9644], ["Hf", 0.15, 0.4778, 0.07], ["O", 0.0835, 0.0766, 0.5793], ["Hf", 0.3214, 0.3062, 0.8896], ["O", 0.0032, 0.4302, 0.5788], ["O", 0.3421, 0.085, 0.492], ["Hf", 0.182, 0.4638, 0.6328], ["O", 0.7628, 0.303, 0.9338], ["O", 0.3364, 0.195, 0.0531], ["Hf", 0.4693, 0.2786, 0.1425], ["N", 0.7227, 0.9407, 0.0746], ["O", 0.9818, 0.9176, 0.1479], ["O", 0.7414, 0.0549, 0.828], ["O", 0.4427, 0.1115, 0.2596], ["O", 0.1526, 0.0268, 0.021], ["O", 0.3064, 0.4955, 0.9599], ["Zr", 0.4904, 0.4377, 0.6209], ["O", 0.1481, 0.6678, 0.0705], ["O", 0.4897, 0.8433, 0.8093], ["O", 0.7831, 0.4105, 0.2673], ["Zr", 0.1025, 0.1203, 0.8595], ["Zr", 0.4896, 0.1741, 0.444], ["Hf", 0.3219, 0.7079, 0.5408], ["N", 0.9663, 0.4935, 0.0118], ["O", 0.1302, 0.8299, 0.3929], ["O", 0.4957, 0.4549, 0.172], ["O", 0.244, 0.5303, 0.2294], ["O", 0.6611, 0.1289, 0.3607], ["Zr", 0.9821, 0.7251, 0.4667]]}, "structure_after_r2scan": {"lattice_angstrom": [[10.967, -0.047, 0.116], [-0.047, 10.618, -0.099], [0.116, -0.099, 11.158]], "sites_fractional": [["O", 0.98, 0.0557, 0.7322], ["Hf", 0.8147, 0.2463, 0.3653], ["Hf", 0.7113, 0.1856, 0.6935], ["Hf", 0.8675, 0.6517, 0.913], ["O", 0.4641, 0.9722, 0.0627], ["O", 0.3843, 0.2778, 0.303], ["O", 0.7817, 0.3667, 0.5096], ["Hf", 0.0895, 0.826, 0.0239], ["Hf", 0.1184, 0.7455, 0.7419], ["Zr", 0.3296, 0.6513, 0.9205], ["O", 0.9663, 0.6061, 0.7569], ["N", 0.6645, 0.5748, 0.6105], ["Hf", 0.1941, 0.6775, 0.2453], ["Zr", 0.018, 0.1176, 0.1406], ["O", 0.498, 0.3269, 0.956], ["O", 0.9922, 0.2628, 0.3977], ["O", 0.4762, 0.8128, 0.5773], ["O", 0.3063, 0.1027, 0.8168], ["Zr", 0.7132, 0.5316, 0.4309], ["N", 0.4863, 0.7062, 0.0407], ["Zr", 0.3812, 0.9707, 0.6871], ["Hf", 0.5998, 0.7374, 0.6917], ["O", 0.2392, 0.3755, 0.4634], ["O", 0.2231, 0.5858, 0.7742], ["N", 0.5307, 0.3617, 0.477], ["Zr", 0.2159, 0.0026, 0.4203], ["O", 0.5114, 0.5853, 0.8091], ["Zr", 0.625, 0.4644, 0.9156], ["O", 0.6062, 0.3248, 0.7466], ["Hf", 0.5745, 0.8523, 0.9655], ["N", 0.6535, 0.8765, 0.3227], ["O", 0.0169, 0.6406, 0.2861], ["Zr", 0.5848, 0.6306, 0.1789], ["O", 0.7833, 0.4966, 0.8266], ["O", 0.5591, 0.5917, 0.3625], ["N", 0.2239, 0.8019, 0.8926], ["N", 0.8689, 0.2924, 0.7239], ["Hf", 0.2966, 0.0211, 0.133], ["O", 0.7276, 0.8617, 0.6252], ["O", 0.1423, 0.6421, 0.5631], ["N", 0.9405, 0.1551, 0.9684], ["O", 0.2263, 0.8474, 0.1641], ["Zr", 0.866, 0.9085, 0.7558], ["O", 0.3413, 0.6584, 0.3441], ["O", 0.5827, 0.0829, 0.5882], ["O", 0.8769, 0.6024, 0.4971], ["Hf", 0.7177, 0.9626, 0.4738], ["O", 0.8791, 0.8785, 0.3996], ["O", 0.8206, 0.1218, 0.532], ["Hf", 0.8746, 0.5396, 0.1679], ["O", 0.7647, 0.6599, 0.2686], ["N", 0.3726, 0.5523, 0.5597], ["Zr", 0.9988, 0.2165, 0.5931], ["N", 0.2432, 0.8665, 0.6396], ["O", 0.1369, 0.2422, 0.706], ["O", 0.3501, 0.3672, 0.7219], ["O", 0.9762, 0.8222, 0.6303], ["N", 0.7151, 0.5598, 0.0544], ["O", 0.6096, 0.1795, 0.1351], ["Hf", 0.9077, 0.334, 0.9], ["N", 0.9748, 0.8224, 0.8744], ["O", 0.055, 0.3136, 0.167], ["O", 0.9127, 0.7195, 0.0837], ["O", 0.8429, 0.141, 0.2034], ["O", 0.7209, 0.7664, 0.8455], ["Zr", 0.4032, 0.4698, 0.3773], ["Zr", 0.1631, 0.2991, 0.3163], ["Zr", 0.7591, 0.1189, 0.0173], ["Zr", 0.8256, 0.8427, 0.2189], ["N", 0.1745, 0.1079, 0.2635], ["Hf", 0.8622, 0.4834, 0.6514], ["Zr", 0.5781, 0.0028, 0.2179], ["O", 0.1439, 0.2933, 0.9265], ["Hf", 0.142, 0.4417, 0.0562], ["O", 0.0858, 0.0692, 0.5074], ["Hf", 0.3328, 0.2883, 0.8801], ["O", 0.0275, 0.4161, 0.5916], ["O", 0.3461, 0.0843, 0.5323], ["Hf", 0.2062, 0.4573, 0.6307], ["O", 0.7406, 0.3033, 0.9645], ["O", 0.3252, 0.2039, 0.0651], ["Hf", 0.4684, 0.2911, 0.1337], ["N", 0.7096, 0.9297, 0.0814], ["O", 0.9824, 0.9305, 0.1617], ["O", 0.7309, 0.0605, 0.8294], ["O", 0.4057, 0.0246, 0.2952], ["O", 0.1469, 0.0239, 0.0153], ["O", 0.3056, 0.4621, 0.9705], ["Zr", 0.5091, 0.4519, 0.643], ["O", 0.1703, 0.6407, 0.0636], ["O", 0.4948, 0.8699, 0.8058], ["O", 0.7916, 0.4104, 0.2793], ["Zr", 0.1089, 0.1133, 0.843], ["Zr", 0.4837, 0.179, 0.4461], ["Hf", 0.3165, 0.7252, 0.5178], ["N", 0.9661, 0.4899, 0.0039], ["O", 0.1688, 0.8131, 0.3968], ["O", 0.487, 0.4693, 0.1846], ["O", 0.2207, 0.4723, 0.23], ["O", 0.6487, 0.1265, 0.3647], ["Zr", 0.996, 0.7404, 0.4682]]}, "run_times": ["r²SCAN and HSE06 on the channel's crystal in our DFT code (8 atoms): 26 s on 16 vCPUs (Intel Xeon).", "melt, quench and vibrations of the glass with PET-MAD, 6 runs (101 atoms): 2,020 to 2,096 s each on 4 vCPUs (AMD EPYC).", "r²SCAN relaxation of the glass in our DFT code, 6 runs (101 atoms): 279 to 682 s each on 16 vCPUs (AMD EPYC, Intel Xeon).", "levels of the glass in our DFT code, once with HSE06 and twice with dielectric-dependent PBE0, 6 runs (101 atoms): 320 to 596 s each on 16 vCPUs (AMD EPYC, Intel Xeon).", "melt and quench of the insulator on the channel with PET-MAD, 10 runs (215 atoms): 489 to 1,120 s each on 16 vCPUs (AMD EPYC, Intel Xeon).", "r²SCAN relaxation of the stack in our DFT code, 10 runs (215 atoms): 120 to 419 s each on 16 vCPUs (AMD EPYC)."]}